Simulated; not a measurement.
{"formula": "La2CuAu3Ga4", "space_group": "P-4m2", "property": "plasma frequency and Fermi velocity", "method": {"name": "r²SCAN", "program": "The DFT code and BoltzTraP2 26.3.1", "known_error": "In our tests on 28 metals, its plasma frequencies missed the measured ones by 13% in the median and were mostly too high, most of all in the magnets Fe and FeSn, at 1.7 and 2.6 times the measured."}, "notes": ["BoltzTraP2 interpolated the bands from 1650 irreducible k-points. The sums over the Fermi surface are at 300 K, without spin–orbit coupling. The plasma frequency is Drude's, unscreened. All electrons are taken to have one mean free path λ, which isn't calculated. Correlations that make electrons heavier are left out."], "values": {"plasma_frequency_eV": 4.82, "rms_fermi_velocity_1e5_m_per_s": 5.8, "resistivity_times_mean_free_path_1e-16_ohm_m2": 13.2, "lowest_plasma_frequency_eV": 3.77, "highest_plasma_frequency_eV": 5.26, "resistivity_times_mean_free_path_along_best_axis_1e-16_ohm_m2": 11.2, "resistivity_times_mean_free_path_along_worst_axis_1e-16_ohm_m2": 21.0}, "structure": {"cell": {"a": 4.397, "c": 10.496}, "sites": [["La", "2g", 0, 0.5, 0.2458], ["Cu", "1a", 0, 0, 0], ["Au", "1b", 0.5, 0.5, 0], ["Au", "2g", 0, 0.5, 0.6333], ["Ga", "1c", 0.5, 0.5, 0.5], ["Ga", "1d", 0, 0, 0.5], ["Ga", "2g", 0, 0.5, 0.8762]], "relaxed_in": "r²SCAN", "starting_structure": "a calculated one from the Alexandria database"}, "ground_state": {"method": "r²SCAN", "program": "dft", "energy_above_hull_meV_per_atom": 13, "magnetic_order": "none"}, "notes_on_the_results": {"notes": ["The plasma frequency is 5.26 eV in the ab plane and 3.77 along c, with a root mean square of 4.82. On their own k-mesh, these sums have 0.54 states per eV and atom at the Fermi level.", "The resistivity times λ is 11.2 × 10⁻¹⁶ Ω m² in the ab plane and 21.0 along c, with a harmonic mean of 13.2."]}, "run_times": {"this_property": ["r²SCAN single point with band energies (10 atoms, 256 k-points, bands at 50 k-points): 33 s on 4 vCPUs (AMD EPYC).", "r²SCAN single point with band energies, 9 runs (10 atoms, 256 k-points): from 14 s (bands at 105 k-points) to 44 s (bands at 825 k-points) on 16 vCPUs, summing to 4.5 min.", "BoltzTraP2, band interpolation and Boltzmann transport, 5 runs (10 atoms): from 6 s (7 bands, 252 irreducible k-points) to 22 s (7 bands, 1,650 irreducible k-points) on 4 vCPUs (AMD EPYC), summing to 52 s.", "Together these used 78 vCPU-minutes."]}}